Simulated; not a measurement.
{"formula": "SrGdCuTeSe2", "space_group": "Cmcm", "property": "refractive index and optical absorption", "method": {"name": "r²SCAN+rVV10 by independent particles, moved to HSE06's gap, without excitons, local fields, phonons or spin–orbit coupling", "program": "dft", "known_error": "We have no test on magnets, and in our tests on 54 other crystals with direct gaps over 1.2 eV, it missed the refractive index measured below the gap by 3% on average."}, "notes": ["In a magnet one shift for all transitions is crude, and those within an ion's own shell, which colour many such crystals, are missing. If p, d or f levels of Te form a band edge, spin–orbit coupling mixes them, which can brighten a weak or forbidden transition, though not one that parity forbids, and can shrink the spread between polarisations. r²SCAN+rVV10 misplaces the f levels of Gd, so the transitions from or to them are unreliable.", "Spin–orbit coupling, which is left out, narrows the band gap by an estimated 0.09 eV, and may move the onsets by as much.", "The onsets share the error of HSE06's gap. In our tests on 80 compounds of Cu or Ag, HSE06 missed the measured gap by 0.35 eV on average, and was usually too narrow.", "The remaining notes are on the crystal's structure and ground state.", "Without spin–orbit coupling, a narrow gap in r²SCAN+rVV10 of a compound of Sb, Te, Hg or Tl can be too wide as well as too narrow.", "r²SCAN+rVV10 can choose the wrong magnetic order, or give one to a crystal that really has none."], "caution": "Some of these results are doubtful; see the notes after them.", "structure": {"cell": {"a": 4.147, "b": 13.925, "c": 11.19}, "sites": [["Sr", "4c", 0, 0.2256, 0.25], ["Gd", "4a", 0, 0, 0], ["Cu", "4c", 0, 0.5259, 0.25], ["Te", "4c", 0, 0.9099, 0.25], ["Se", "8f", 0, 0.3683, 0.5745]], "relaxed_in": "r²SCAN+rVV10", "starting_structure": "a calculated one from the Open Quantum Materials Database"}, "values": {"refractive_index_at_long_wavelengths": 2.64, "electronic_permittivity": 6.99, "refractive_index_at_589_nm": 2.94, "refractive_index_at_589_nm_by_polarisation": {"along a": 2.95, "along b": 2.83, "along c": 3.02}, "birefringence_at_long_wavelengths": 0.122, "birefringence_at_589_nm": 0.185, "abbe_number": null, "onset_of_direct_absorption_at_1_per_μm_eV": 2.36, "onset_above_band_gap_eV": 0.79, "onset_of_direct_absorption_at_10_per_μm_eV": 3.05, "direct_absorption_at_589_nm_per_μm": 0.4, "efficiency_of_an_ideal_solar_cell_0.5_μm_thick_by_direct_absorption_percent": 12.9}, "ground_state": {"method": "r²SCAN+rVV10", "program": "dft", "energy_above_hull_meV_per_atom": 23, "magnetic_order": "antiferromagnetic", "kind_of_order_is_decided_in_this_method": false}, "notes_on_the_results": {"notes": ["Every transition is moved up by 0.46 eV, which makes the least direct gap 1.67 eV, as in HSE06. The band gap in HSE06 is 1.57 eV, and without phonons nothing is absorbed between the two.", "The transition across r²SCAN+rVV10's least direct gap is weak: its Kane energy 2|p|²/m is 0.03 eV, as a mean over polarisations (0.08 along a, 0.00 along b and 0.00 along c). The first transition at that point whose mean Kane energy is 1 eV or more lies 1.70 eV higher.", "Direct absorption that is under 1 per μm, but can still matter in a thick piece, begins at the least direct gap of 1.67 eV.", "Some polarisation reaches 1 per μm at 2.00 eV, and at 2.44 eV all of them do, a spread of 0.44 eV. By axis, it is first reached at 2.00 eV along a, 2.37 eV along b and 2.44 eV along c.", "Up to 9 eV, the mean ε₂, smoothed by 0.1 eV, has peaks of 10 at 3.9 eV and 8.3 at 6.1 eV.", "Light of 589 nm lies above the direct gap, so the index there is the real part of a complex one, which we haven't tested and which can change fast with the wavelength. The mean index rises by 0.3293 from 656 to 486 nm, for an Abbe number of 5.9, which doesn't count, since the crystal absorbs at or near those wavelengths.", "Sunlight (AM1.5G) offers 26.4 mA/cm² above the band gap of 1.57 eV, of which a film 500 nm thick on a mirror, with no reflection at its front, absorbs 11.2 by direct transitions. With only the radiative loss of a perfect absorber with that gap, a film's efficiency would be 12.9%.", "The remaining notes are on the crystal's structure and ground state.", "The magnetic order is undecided, since the lowest states are too close to rank with confidence.", "The gap depends on the order: in r²SCAN+rVV10 and on the same k-points, another state, with a net moment of 7.0 μB per formula unit, has a gap that is 0.26 eV narrower."]}, "run_times": {"this_property": ["HSE06 single point with band energies (24 atoms, 12 k-points, bands at 4 k-points, spin-polarised): 1.8 min on 32 vCPUs (Intel Xeon).", "PBEsol+U single point (24 atoms, 4 k-points, spin-polarised): 19 s on 4 vCPUs (Intel Xeon).", "HSE06 single point (24 atoms, 12 k-points, spin-polarised): 53 s on 32 vCPUs (Intel Xeon).", "r²SCAN+rVV10 single point with independent-particle optics (24 atoms, 72 k-points, 374 bands, k·p interpolation between the k-points, spin-polarised): 7.5 min on 16 vCPUs (Intel Xeon).", "r²SCAN+rVV10 single point with independent-particle optics (24 atoms, 72 k-points, 1 k-point for the optics, 105 empty bands, spin-polarised): 3.5 min on 16 vCPUs (Intel Xeon).", "Together these used 4.4 vCPU-hours."]}}